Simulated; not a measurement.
{"formula": "Sr2Au3Sn", "space_group": "Pmm2", "property": "relaxed structure and formation energy", "method": {"name": "r²SCAN", "program": "dft", "known_error": "On alloys and other crystals with few anions or none in our tests, it missed measured formation enthalpies by 0.05 eV per atom and volumes by 1.5% on average. Its competing phases and elements may have used one too. Put on one zero, their energies agreed within 0.13 meV per atom in nine of ten, but about one magnetic run in fifty ended in another state."}, "notes": ["A learned potential took the relaxation's first steps, and DFT finished it. No distortion of lower symmetry was looked for, except any that an order of spins or orbitals brings, so the crystal may be unstable against one.", "The values with spin–orbit coupling rest on a further run, with no atom moved. All the others leave it out.", "The hull is built from a list of measured and predicted phases of these elements, in the same method. Most of those were relaxed by a learned potential and then loosely by DFT, which in a few left the potential's cell as it was.", "In our tests the cohesive energies of 22 transition metals missed by 0.4 eV per atom on average, and a compound carries its elements' errors in proportion.", "The states at the Fermi level are averaged over about 0.1 eV.", "A label such as Sr1 counts that element's sites, in the structure's order.", "The formation energy is relative to fcc Sr (ferromagnetic in r²SCAN, unlike the real metal; the moments lower that metal by about 8 meV per Sr atom), fcc Au and grey Sn.", "Our list of phases has no other structure of this formula, so none was compared.", "r²SCAN puts grey tin, the reference for Sn, about 0.1 eV per atom too far below white tin, the metal (against the real difference in Mehl et al., arXiv:2010.07168). So a metal's formation energy can be about 0.1 eV too high for each Sn atom, as our fit to measured intermetallics also finds, with a wide scatter. That changes its energy above the hull only where elemental Sn is a competing phase."], "values": {"formation_energy_eV_per_atom": -0.768, "energy_above_hull_meV_per_atom": 36, "cohesive_energy_eV_per_atom": 3.62, "band_gap_eV": 0.0, "states_at_fermi_level_per_eV_per_atom": 0.33, "unenhanced_sommerfeld_coefficient_mJ_per_K2_per_mol_of_atoms": 0.79, "density_g_per_cm3": 9.32, "volume_Å3_per_atom": 26.28, "magnetic_order": "none", "formation_energy_with_spin_orbit_eV_per_atom": -0.767, "band_gap_with_spin_orbit_eV": 0.0, "states_at_fermi_level_with_spin_orbit_per_eV_per_atom": 0.35, "dimensions_of_bonding": 3, "is_polar": true, "nearest_neighbours_Å": {"Au–Sn": 2.71, "Au–Au": 2.81, "Sr–Au": 3.28}, "neighbours": {"Sr1": "8 Au (2 at 3.28, 4 at 3.33 and 2 at 3.45 Å), 4 Sn at 3.52 Å and 2 Sr at 3.94 Å", "Sr2": "10 Au (2 at 3.30, 4 at 3.33 and 4 at 3.52 Å), 2 Sn at 3.46 Å and 2 Sr at 3.94 Å", "Au1": "3 Au (1 at 2.81 and 2 at 2.83 Å) and 6 Sr (2 at 3.28 and 4 at 3.33 Å)", "Au2": "2 Sn at 2.71 Å, 1 Au at 2.81 Å and 6 Sr (2 at 3.45 and 4 at 3.52 Å)", "Au3": "1 Sn at 2.78 Å, 2 Au at 2.83 Å and 6 Sr (2 at 3.30 and 4 at 3.33 Å)", "Sn": "3 Au (2 at 2.71 and 1 at 2.78 Å) and 6 Sr (2 at 3.46 and 4 at 3.52 Å)"}, "shortest_distances_of_other_pairs_Å": {"Sn–Sn": 3.94}, "lowest_mixture_of_other_formulas": [{"formula": "SrAu2", "space_group": "Imma", "share_of_atoms": 0.5, "formation_energy_eV_per_atom": -0.793, "structure_is_from": "the Materials Project"}, {"formula": "SrAuSn", "space_group": "Pnma", "share_of_atoms": 0.5, "formation_energy_eV_per_atom": -0.815, "structure_is_from": "the Materials Project"}], "energy_above_that_mixture_meV_per_atom": 36}, "structure": {"cell": {"a": 3.938, "b": 4.837, "c": 8.277}, "sites": [["Sr", "1a", 0, 0, 0], ["Sr", "1b", 0, 0.5, 0.4596], ["Au", "1c", 0.5, 0, 0.3173], ["Au", "1c", 0.5, 0, 0.657], ["Au", "1d", 0.5, 0.5, 0.1394], ["Sn", "1d", 0.5, 0.5, 0.8035]], "relaxed_in": "r²SCAN", "before_relaxation": {"source": "a calculated one from the Alexandria database", "space_group": "Pmm2", "cell": {"a": 3.965, "b": 4.873, "c": 8.361}, "sites": [["Sr", "1a", 0, 0, 0], ["Sr", "1b", 0, 0.5, 0.4619], ["Au", "1c", 0.5, 0, 0.3191], ["Au", "1c", 0.5, 0, 0.6581], ["Au", "1d", 0.5, 0.5, 0.1403], ["Sn", "1d", 0.5, 0.5, 0.8052]]}}, "notes_on_the_results": {"notes": ["The relaxed crystal is itself among the listed phases, one from Alexandria.", "No lower state came from starting with parallel spins."]}, "run_times": {"relaxation_and_ground_state": ["The learned potential PET-MAD, first guess at the structure, which DFT may not use (6 atoms): 10 s on 4 vCPUs (AMD EPYC).", "r²SCAN single point, 5 runs (6 atoms): from 14 s (210 k-points, light settings) to 36 s (576 k-points) on 4 vCPUs (AMD EPYC), summing to 1.9 min.", "r²SCAN relaxation (6 atoms, 252 k-points, 5 steps): 40 s on 4 vCPUs (AMD EPYC).", "r²SCAN relaxation (6 atoms, 576 k-points, 5 steps): 23 s on 16 vCPUs (AMD EPYC).", "r²SCAN single point with band energies (6 atoms, 280 k-points, bands at 250 k-points): 12 s on 16 vCPUs (AMD EPYC).", "r²SCAN single point with density of states (6 atoms, 120 k-points, 960-point k-mesh for the density of states): 38 s on 4 vCPUs (AMD EPYC).", "r²SCAN+SOC single point with density of states (6 atoms, 120 k-points, 960-point k-mesh for the density of states): 28 s on 16 vCPUs (AMD EPYC).", "Together these used 30 vCPU-minutes."]}}